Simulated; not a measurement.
{"material": "ZrO2 with Al on 12.5% of the cation sites and compensating vacancies on 3.12% of the O sites, with the dopants filling adjacent cation planes in turn, normal to the polar phase's b axis, stress-free", "series": ["ZrO2 with 4 Al on cation sites and 2 anion vacancies, in a cell of 32 formula units, stress-free: the dopants' arrangement changes", "ZrO2 with 2n Al on cation sites and n anion vacancies, in a cell of 32 formula units, with the dopants filling adjacent cation planes in turn, normal to the polar phase's b axis, stress-free: the number n changes", "ZrO2 with 4 X on cation sites and 2 anion vacancies, in a cell of 32 formula units, with the dopants filling adjacent cation planes in turn, normal to the polar phase's b axis, stress-free: the element X changes"], "method": "Plane-wave PAW DFT in our DFT code, with static nuclei, in a neutral periodic cell of 32 formula units, Zr28Al4O62. Structures were searched with the learned potential PET-MAD, which also proposed the steps, and relaxed on r²SCAN+rVV10's forces at the k-point (¼, ¼, ¼). Values in r²SCAN, PBEsol and LDA are each relaxed again in that functional, on its own lattice, and HSE06's are single points on the r²SCAN+rVV10 structures. Energies, gaps and charges are taken on four k-points that include Γ, after a search for lower electronic states, which also tries spin in the main method, and in the others if the gap is narrow. A gap is between the last filled and the first empty level there, a defect's included. The smooth cutoff is centred at 570 eV, or 510 eV in HSE06. The cell's edges are free and its angles held. The polar phase's long axis is a, its polar and spacer layers alternate along b, and its polar axis is c. Space groups are those of the pure oxides. The starting state was tested for a plateau by relaxing its atoms further, towards 0.001 eV/Å, and then its cell if they moved, and any fall of over 0.5 meV per formula unit was kept. The reversed states and any minimum on a route weren't tested so. Coordinations are Hoppe's effective ones, with their weighted bond lengths. The dopants' and vacancies' sites aren't searched again in the reversed state, so it can differ in energy. Uniform reversal is a climbing elastic band on which the rows of anions along c are held in step, as is the ions' net shift along a and b. The atoms are otherwise free. A barrier is its top over the starting state. That top wasn't tested for a second unstable direction, so a lower way may lie beside it. The polarisation is half the charge that a reversal moves along c, by Berry phases. Those phases, and the images' and the reversed state's energies, are at (¼, ¼, ¼). The steepest slope is the field along c at which the band's own path would run downhill throughout. Nothing is relaxed in a field, so it only estimates the intrinsic coercive field. Real films switch by nuclei and moving walls, at lower fields. The free path holds no atoms, and its barrier depends on the cell's size. It was searched with PET-MAD, on which its way between the saddles rests. The other methods have only the saddle that is highest in the main one.", "known_errors": ["The checks against measurements give mean differences, for r²SCAN+rVV10 unless another method is named. Our marks were set beforehand. A value's is in brackets, and changes between compositions or stresses have to be within 50% of their size, with 80% going the right way.", "The polarisation by the tetragonal route, against spontaneous ones inferred from Y-doped HfO2 films: 12% off on 3 values (mark 20%). This met our marks.", "That polarisation, against √3 times the remanent one of (111) HfO2 films with Ce, Y or Zr: 2.1 times as large on 5 values (mark 20%); the changes are 46% off; 2 of 2 go the right way. This missed our marks. A remanent value counts only the part of a film that is polar and switches.", "The steepest slope of a uniform reversal's energy against its polarisation, on the route where it's least, against the coercive fields along c of (111) HfO2 films with Ce, Y or Zr: 7.7 times as large on 5 values (mark 50%). This missed our marks. Films switch by nuclei and moving walls.", "Barriers have no measured values. Other dopants weren't checked, nor the effects of vacancies or strain.", "VASP's r²SCAN+rVV10 differs by 4% on 22 barriers (of 74 meV per formula unit on average).", "In undoped crystals, on 24 barriers (of 106 meV per formula unit on average), the differences from the RPA are 5% for r²SCAN+rVV10, 7% for r²SCAN, 5% for PBEsol, 9% for LDA and 12% for HSE06.", "The free path is searched twice, the second time harder, and the lower sound one is kept. ", "Our DFT code warns that the Berry phases' mesh is coarse, but 2×2×4 k-points changed 15 polarisations by 0.3% at most.", "Another quasi-random arrangement of the dopants changed 48 uniform barriers by 11% on average, and 37 meV per formula unit at most."], "doubts": ["Some of these results are doubtful; see the notes after them."], "starting_state": {"r²SCAN+rVV10": {"a_b_c_A": [5.221, 5.02, 5.066], "volume_per_cation_site_A3": 33.19, "by_element": {"Al": {"coordination": 4.5, "bond_A": 1.841, "bader_charge_e": 2.58}, "Zr": {"coordination": 6.4, "bond_A": 2.135, "bader_charge_e": 2.69}, "O": {"coordination": 3.0, "bond_A": 2.085, "bader_charge_e": -1.38}}, "mean_anion_shifts_from_fluorite_A": {"tetragonal_along_a": 0.32, "polar_along_c": 0.151, "antipolar_along_c": 0.166}}, "gap_eV": {"r²SCAN+rVV10": 4.13, "HSE06": 5.27}}, "uniform_reversal": {"by the tetragonal structure": {"motion": "The threefold oxygens go back through their fluorite sites, and the same layers end polar.", "no_band_to_a_reversed_state": "In r²SCAN+rVV10 the reversed state relaxed to a structure nearer to the tetragonal phase. It ended 0.31 Å rms from the pure tetragonal phase, with 2 atoms over 0.7 Å from its sites, and 11% of the way to the antipolar phase.", "r²SCAN+rVV10": {"tetragonal_minimum": "a distorted one, in which only 67% of the Hf and Zr that could have eight bonds keep them", "anions'_mean_travel_against_the_cations_A": 0.143, "effective_charge_of_an_anion_over_that_travel_e": -1.97, "images": {"charge_switched_uC_per_cm2": [0.0, 3.7, 7.3, 11.8, 16.6, 21.6, 26.3], "largest_force_left_eV_per_A": 0.04}}, "top": {"r²SCAN+rVV10": {"a_b_c_A": [5.204, 5.026, 5.066], "volume_per_cation_site_A3": 33.12, "by_element": {"Al": {"coordination": 4.4, "bond_A": 1.839, "bader_charge_e": 2.58}, "Zr": {"coordination": 6.4, "bond_A": 2.136, "bader_charge_e": 2.69}, "O": {"coordination": 3.0, "bond_A": 2.085, "bader_charge_e": -1.38}}, "mean_anion_shifts_from_fluorite_A": {"tetragonal_along_a": 0.301, "polar_along_c": 0.108, "antipolar_along_c": 0.115}}, "gap_eV": {"r²SCAN+rVV10": 4.23, "HSE06": 5.37}}}, "with the layers changing roles": {"motion": "The spacer layers turn polar as the polar ones turn into spacers. Halfway is the Pbcn structure, or the tetragonal one where the antipolar shift vanishes.", "no_band_to_a_reversed_state": "In r²SCAN+rVV10 the reversed state relaxed to a structure nearer to the tetragonal phase. It ended 0.33 Å rms from the pure tetragonal phase, with 3 atoms over 0.7 Å from its sites, and 15% of the way to the antipolar phase."}, "across the cation planes": {"motion": "The threefold oxygens go on through a plane of cations, by the Pbcm structure. That moves charge the opposite way to the other two routes.", "polarisation_uC_per_cm2": {"r²SCAN+rVV10": 79.4, "r²SCAN": 80.1, "PBEsol": 78.6}, "steepest_slope_as_a_field_there_and_back_MV_per_cm": {"r²SCAN+rVV10": [16.5, 19.5], "r²SCAN": [17.3, 18.8], "PBEsol": [16.6, 15.8]}, "r²SCAN+rVV10": {"anions'_mean_travel_against_the_cations_A": 0.847, "effective_charge_of_an_anion_over_that_travel_e": -2.0, "images": {"charge_switched_uC_per_cm2": [0.0, 6.9, 13.5, 22.9, 33.3, 46.5, 63.0, 83.5, 96.4, 108.9, 122.7, 135.9, 147.0, 152.5, 158.7], "largest_force_left_eV_per_A": 0.04}}, "top": {"r²SCAN+rVV10": {"a_b_c_A": [5.207, 4.955, 5.029], "volume_per_cation_site_A3": 32.43, "by_element": {"Al": {"coordination": 4.8, "bond_A": 1.889, "bader_charge_e": 2.59}, "Zr": {"coordination": 6.2, "bond_A": 2.127, "bader_charge_e": 2.67}, "O": {"coordination": 3.0, "bond_A": 2.079, "bader_charge_e": -1.37}}, "mean_anion_shifts_from_fluorite_A": {"tetragonal_along_a": 0.348, "polar_along_c": 0.6, "antipolar_along_c": 0.603}}, "gap_eV": {"r²SCAN+rVV10": 3.94, "HSE06": 5.07}}}}, "lowest_free_path_found": {"search": "PET-MAD relaxed 2 paths, towards 1 reversed state. The one that was kept, by its r²SCAN+rVV10 top, began as the route across the cation planes, taken by single rows of oxygen. It has 11 high summits in PET-MAD, of which r²SCAN+rVV10 refined 1.", "r²SCAN+rVV10": {"barrier_eV_per_cell": 2.77, "barrier_over_the_lowest_uniform_one": 0.55, "rows_of_oxygen_at_the_top": {"under a fifth of the way": 0, "on their way": 4, "over four fifths of the way": 4}}, "top": {"r²SCAN+rVV10": {"a_b_c_A": [5.206, 5.023, 5.078], "volume_per_cation_site_A3": 33.2, "by_element": {"Al": {"coordination": 4.7, "bond_A": 1.869, "bader_charge_e": 2.58}, "Zr": {"coordination": 6.5, "bond_A": 2.135, "bader_charge_e": 2.68}, "O": {"coordination": 3.1, "bond_A": 2.089, "bader_charge_e": -1.38}}, "mean_anion_shifts_from_fluorite_A": {"tetragonal_along_a": 0.295, "polar_along_c": 0.834, "antipolar_along_c": 0.823}}, "gap_eV": {"r²SCAN+rVV10": 4.07, "HSE06": 5.2}}}, "r²SCAN+rVV10_structure_at_the_top_across_the_cation_planes": {"cell_A": [[10.413, 0.0, 0.0], [0.0, 9.91, 0.0], [0.0, 0.0, 10.057]], "fractional_positions": {"Al": "0.0428 0.9898 0.9972; 0.0185 0.0490 0.4745; 0.2507 0.0346 0.7216; 0.7514 0.0146 0.6967", "Zr": "0.9855 0.2318 0.2235; 0.9827 0.2219 0.7376; 0.0188 0.4996 0.9662; 0.0161 0.5080 0.4784; 0.9979 0.7375 0.2233; 0.9826 0.7378 0.7299; 0.2328 0.0099 0.2124; 0.2630 0.2298 0.9618; 0.2671 0.2348 0.4785; 0.2372 0.5092 0.2053; 0.2354 0.5037 0.7119; 0.2651 0.7385 0.9561; 0.2516 0.7544 0.4682; 0.5207 0.0132 0.9697; 0.5210 0.0164 0.4723; 0.4867 0.2400 0.2226; 0.4888 0.2365 0.7210; 0.5202 0.5130 0.9643; 0.5101 0.5143 0.4799; 0.4837 0.7352 0.2317; 0.4784 0.7627 0.7169; 0.7378 0.0062 0.2289; 0.7650 0.2253 0.9652; 0.7731 0.2434 0.4754; 0.7377 0.5129 0.2164; 0.7323 0.5087 0.7114; 0.7665 0.7426 0.9666; 0.7632 0.7430 0.4693", "O": "0.1257 0.1540 0.0941; 0.1261 0.1426 0.3539; 0.1337 0.1210 0.6056; 0.1180 0.1018 0.8505; 0.0538 0.4240 0.1893; 0.1993 0.4240 0.4958; 0.0539 0.4198 0.7285; 0.2020 0.4254 0.9693; 0.1271 0.6555 0.0841; 0.1285 0.6322 0.3395; 0.1175 0.6552 0.5917; 0.1308 0.6454 0.8371; 0.0471 0.9264 0.1744; 0.0911 0.8871 0.4468; 0.2110 0.9238 0.0016; 0.3778 0.1057 0.0941; 0.3741 0.0991 0.3479; 0.3786 0.0986 0.5996; 0.3715 0.0959 0.8411; 0.3046 0.3265 0.2317; 0.4497 0.3230 0.4756; 0.2990 0.3130 0.7233; 0.4402 0.3311 0.9628; 0.3780 0.6179 0.0893; 0.3738 0.5966 0.3459; 0.3680 0.6159 0.5925; 0.3782 0.6031 0.8348; 0.2980 0.8269 0.2566; 0.4367 0.8351 0.4789; 0.2758 0.8582 0.6977; 0.4453 0.8330 0.9223; 0.6253 0.1559 0.0974; 0.6298 0.1566 0.3447; 0.6400 0.1473 0.5988; 0.6129 0.1546 0.8503; 0.5563 0.4301 0.2130; 0.6979 0.4339 0.4927; 0.5490 0.4321 0.7196; 0.7021 0.4282 0.9764; 0.6264 0.6611 0.0962; 0.6262 0.6473 0.3487; 0.6214 0.6637 0.5952; 0.6320 0.6582 0.8408; 0.5490 0.9247 0.2211; 0.6964 0.9301 0.4510; 0.5906 0.9276 0.7129; 0.6997 0.9234 0.0111; 0.8748 0.1064 0.1033; 0.8850 0.0969 0.3581; 0.8892 0.0964 0.5979; 0.8479 0.0923 0.8359; 0.8108 0.3326 0.2515; 0.9586 0.3196 0.4769; 0.8080 0.3272 0.7167; 0.9480 0.3141 0.9521; 0.8789 0.6182 0.0924; 0.8810 0.6009 0.3494; 0.8779 0.6130 0.5945; 0.8778 0.6043 0.8397; 0.8243 0.8275 0.2728; 0.8346 0.8536 0.6733; 0.9549 0.8460 0.9272"}}, "notes_on_the_results": {"doubts": ["The cell that is listed as the polar phase is strongly distorted, and lies 43% of the way to the tetragonal phase. The other energies count from it.", "In LDA, the polar phase relaxed to a structure nearer to the tetragonal phase. It ended 0.31 Å rms from the pure tetragonal phase, with 3 atoms over 0.7 Å from its sites, and 15% of the way to the antipolar phase.", "On the route across the cation planes, in r²SCAN+rVV10, r²SCAN and PBEsol, an atom ends on another site than its own, as when it fills a vacancy. That hop is part of the route's energies and of the charge that it moves.", "In PBEsol no saddle was found near the free path's top, so it has no value there."]}, "run_times": ["tighter r²SCAN+rVV10 relaxations of the phases in our DFT code, 4 runs (94 atoms): 53 to 165 s each on 8 vCPUs (AMD EPYC 9755, Intel Xeon Platinum 8488C).", "one route's r²SCAN+rVV10 relaxations and elastic bands in our DFT code, with starts and steps from PET-MAD, 3 runs (94 atoms): 362 to 1,506 s each on 8 vCPUs (AMD EPYC 9755).", "a search for paths with PET-MAD, and its r²SCAN+rVV10 saddles in our DFT code, 2 runs (94 atoms): 641 to 962 s each on 16 vCPUs (Intel Xeon 6975P-C).", "r²SCAN+rVV10 single points in our DFT code, with a search for lower electronic states and Bader charges (94 atoms): 1,256 s on 8 vCPUs (AMD EPYC 9755).", "the phases, bands and saddle relaxed again in r²SCAN, in our DFT code, with steps from PET-MAD (94 atoms): 1,105 s on 8 vCPUs (AMD EPYC 9755).", "tighter r²SCAN relaxations of the phases in our DFT code (94 atoms): 210 s on 8 vCPUs (AMD EPYC 9755).", "r²SCAN single points in our DFT code, with a search for lower electronic states (94 atoms): 451 s on 8 vCPUs (AMD EPYC 9755).", "the phases, bands and saddle relaxed again in PBEsol, in our DFT code, with steps from PET-MAD (94 atoms): 950 s on 8 vCPUs (AMD EPYC 9755).", "tighter PBEsol relaxations of the phases in our DFT code (94 atoms): 188 s on 8 vCPUs (AMD EPYC 9755).", "PBEsol single points in our DFT code, with a search for lower electronic states (94 atoms): 90 s on 8 vCPUs (AMD EPYC 9755).", "the phases, bands and saddle relaxed again in LDA, in our DFT code, with steps from PET-MAD (94 atoms): 227 s on 8 vCPUs (AMD EPYC 9755).", "tighter LDA relaxations of the phases in our DFT code (94 atoms): 124 s on 8 vCPUs (AMD EPYC 9755).", "LDA single points in our DFT code, with a search for lower electronic states (94 atoms): 47 s on 8 vCPUs (AMD EPYC 9755).", "HSE06 single points in our DFT code, with a search for lower electronic states (94 atoms): 44 s on one H100.", "r²SCAN+rVV10 single points in our DFT code, with a search for lower electronic states and Berry phases (94 atoms): 1,065 s on 8 vCPUs (AMD EPYC 9755).", "r²SCAN single points in our DFT code, with a search for lower electronic states and Berry phases (94 atoms): 928 s on 8 vCPUs (AMD EPYC 9755).", "PBEsol single points in our DFT code, with a search for lower electronic states and Berry phases (94 atoms): 175 s on 8 vCPUs (AMD EPYC 9755)."]}